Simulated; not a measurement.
{"formula": "Nb", "space_group": "Im-3m", "property": "dilute substitutional solute", "of": {"solute": "Ti"}, "method": {"name": "r²SCAN supercell, relaxed in a fixed cell and corrected for its strain", "program": "dft", "known_error": "In pure non-magnetic metals, plain r²SCAN missed 22 measured heats of solution by 0.13 eV on average and up to 0.5, 32 changes of volume by 0.6 Å³ and up to 3.8, with transition metals' the worst, and 18 bindings with a vacancy by 0.07 eV and up to 0.2, and all three heats at saturation were 0.3 to 0.7 eV too high."}, "notes": ["One atom of Ti took the place of one of Nb in a supercell of 54 atoms that repeats every 9.9 Å, and the atoms were relaxed in the fixed cell.", "No site between the atoms was calculated. Each relaxation kept its starting symmetry, so a lower form with less would have been missed. Zero-point motion and the entropy of vibrations are left out."], "values": {"replaces": "Nb", "heat_of_solution_from_its_element_eV": 0.11, "heat_of_solution_at_saturation_eV": 0.11, "change_of_volume_Å3_per_solute_atom": -0.9, "strongest_binding_with_a_neighbouring_vacancy_eV": 0.17}, "structure": {"cell": {"a": 3.302}, "sites": [["Nb", "2a", 0, 0, 0]], "relaxed_in": "r²SCAN", "starting_structure": "a measured one from the Crystallography Open Database"}, "ground_state": {"method": "r²SCAN", "program": "dft", "energy_above_hull_meV_per_atom": 0, "magnetic_order": "none"}, "notes_on_the_results": {"notes": ["Its heat of solution is 0.11 eV, counted from ω-Ti (space group P6/mmm, lower in r²SCAN than its usual form). None of the compounds of Ti that were calculated would form first, so the heat at saturation is the same. The higher that is, the less dissolves.", "Relaxing moves the nearest atoms: 14 Nb by 0.01 Å inwards on average. By the cell's stress and the host's bulk modulus, each atom of Ti would shrink the crystal by 0.9 Å³, or 5% of a mean atom's volume. The Ti has next to no moment.", "Its binding energy with a vacancy of Nb at 2.86 Å is 0.17 eV, so they attract. There the Ti moves 0.26 Å towards the empty site. With other neighbours it is 0.11 eV for Nb at 3.30 Å. Each is counted from the solute and the vacancy in cells of their own, with every cell corrected for its strain."]}, "run_times": {"this_property": ["Choice of a supercell: 4 s on 16 vCPUs (AMD EPYC).", "r²SCAN single point, 3 runs (1 atom, 6,912 k-points): 3 to 5 s each on 4 vCPUs (AMD EPYC), summing to 12 s.", "r²SCAN single point, 8 runs: from 23 s (53 atoms, 3×3×3 k-mesh, spin-polarised) to 1.7 min (53 atoms, 128 k-points) on 16 vCPUs (AMD EPYC), summing to 7.7 min.", "r²SCAN relaxation in a fixed cell, 8 runs (3×3×3 k-mesh): from 16 s (54 atoms, 4 steps) to 81 s (53 atoms, 8 steps) on 16 vCPUs (AMD EPYC), summing to 5.2 min.", "Together these used 3.5 vCPU-hours.", "Its runs, timed or not, include those on the perfect crystal, but not any shared ones behind its elements' energies and its competing phases."]}}